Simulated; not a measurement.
{"formula": "NaTlCaBr6", "space_group": "P-31c", "property": "Bader charges", "method": {"name": "r²SCAN+rVV10, with Bader's analysis of the density", "program": "our DFT code", "known_error": "In our tests on over 100 crystals, our DFT code's and VASP's mean charges of an element differed by 0.01 e in the median, and by about 0.3 e at most, in perchlorates, where our DFT code's match a calculation with all the electrons."}, "notes": ["A Bader charge is not an oxidation state: in a salt it's usually smaller, and in an alloy it also counts how the atoms share the space.", "Our own script averages the atoms' charges, and gives any maximum of the density on a bond between two like atoms of a non-metal or metalloid to those atoms.", "The values leave out spin–orbit coupling.", "The remaining notes are on the crystal's structure and ground state.", "The gap of a halide in r²SCAN+rVV10 is typically 25 to 35% too narrow, by our tests."], "structure": {"cell": {"a": 7.125, "c": 12.862}, "sites": [["Na", "2b", 0, 0, 0], ["Tl", "2c", "1/3", "2/3", 0.25], ["Ca", "2d", "2/3", "1/3", 0.25], ["Br", "12i", 0.0122, 0.3551, 0.1252]], "relaxed_in": "r²SCAN+rVV10", "starting_structure": "a calculated one from the Alexandria database"}, "values": {"mean_charges_e": {"Na": 0.88, "Tl": 1.18, "Ca": 1.56, "Br": -0.6}, "mean_basin_volumes_Å3": {"Na": 9.9, "Tl": 19.4, "Ca": 13.6, "Br": 39.7}}, "ground_state": {"method": "r²SCAN+rVV10", "program": "our DFT code", "energy_above_hull_meV_per_atom": 16, "magnetic_order": "none"}, "run_times": {"this_property": ["Our DFT code, r²SCAN+rVV10 single point with Bader charges (18 atoms, 75 k-points): 9 s on 16 vCPUs (AMD EPYC)."]}}